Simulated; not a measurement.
{"formula": "LuSc2N3", "space_group": "P-3m1", "property": "relaxed structure and formation energy", "method": {"name": "r²SCAN", "program": "dft", "known_error": "On compounds other than oxides and halides in our tests, it missed measured formation enthalpies by 0.06 eV per atom and volumes by 1.6% on average. Its competing phases and elements may have used any of our builds. Put on one zero, their energies agreed within 0.13 meV per atom in nine of ten, but about one magnetic run in fifty ended in another state."}, "notes": ["A learned potential took the relaxation's first steps, and DFT finished it. No distortion of lower symmetry was looked for, except any that an order of spins or orbitals brings, so the crystal may be unstable against one.", "The hull is built from a list of measured and predicted phases of these elements, in the same method. Most of those were relaxed by a learned potential and then loosely by DFT, which in a few left the potential's cell as it was.", "In our tests the cohesive energies of 22 transition metals missed by 0.4 eV per atom on average, and a compound carries its elements' errors in proportion.", "A label such as N1 counts that element's sites, in the structure's order.", "The formation energy is relative to hcp Lu (ferromagnetic in r²SCAN, unlike the real metal; the moments lower that metal by about 25 meV per Lu atom), hcp Sc (ferromagnetic in r²SCAN, unlike the real metal; the moments lower that metal by about 40 meV per Sc atom) and N₂ molecules.", "Our list of phases has no other structure of this formula, so none was compared."], "caution": "Some of these results are doubtful; see the notes after them.", "structure": {"cell": {"a": 3.24, "c": 7.928}, "sites": [["Lu", "1a", 0, 0, 0], ["Sc", "2d", "1/3", "2/3", 0.3376], ["N", "1b", 0, 0, 0.5], ["N", "2d", "1/3", "2/3", 0.8256]], "relaxed_in": "r²SCAN", "before_relaxation": {"source": "a calculated one from the Open Quantum Materials Database", "space_group": "P-3m1", "cell": {"a": 3.24, "c": 7.925}, "sites": [["Lu", "1a", 0, 0, 0], ["Sc", "2d", "1/3", "2/3", 0.3376], ["N", "1b", 0, 0, 0.5], ["N", "2d", "1/3", "2/3", 0.826]]}}, "values": {"formation_energy_eV_per_atom": -2.122, "energy_above_hull_meV_per_atom": 20, "cohesive_energy_eV_per_atom": 6.58, "band_gap_eV": 0.22, "gap_is_direct": false, "least_direct_gap_eV": 1.08, "density_g_per_cm3": 7.07, "volume_Å3_per_atom": 12.01, "magnetic_order": "none", "dimensions_of_bonding": 3, "is_polar": false, "nearest_neighbours_Å": {"Sc–N": 2.27, "Lu–N": 2.33}, "neighbours": {"Lu": "6 N at 2.33 Å, 6 Lu at 3.24 Å and 6 Sc at 3.27 Å [LuN₆ octahedron]", "Sc": "6 N at 2.27 Å, 9 Sc (3 at 3.18 and 6 at 3.24 Å) and 3 Lu at 3.27 Å [ScN₆ octahedron]", "N1": "6 Sc at 2.27 Å", "N2": "3 Sc at 2.27 Å and 3 Lu at 2.33 Å"}, "lowest_mixture_of_other_formulas": [{"formula": "ScN", "space_group": "Fm-3m", "share_of_atoms": 0.667, "formation_energy_eV_per_atom": -2.18, "structure_is_from": "the Materials Project"}, {"formula": "LuN", "space_group": "Fm-3m", "share_of_atoms": 0.333, "formation_energy_eV_per_atom": -2.068, "structure_is_from": "the Materials Project"}], "energy_above_that_mixture_meV_per_atom": 20}, "notes_on_the_results": {"notes": ["With a gap as narrow as this crystal's, r²SCAN can put the wrong valley lowest, as it does in Ge.", "Through its 6 N, Lu shares edges with 6 Lu and 6 Sc, and corners with 6 Sc. Through its 6 N, Sc shares edges with 3 Lu and 9 Sc, and corners with 3 Lu and 3 Sc (Sc–N–Sc 180°).", "No moments survive from a start with parallel spins.", "The band gap is indirect, from Γ to M. The least direct gap lies at M.", "In r²SCAN, a gap as narrow as this crystal's is often half the real one, or less."]}, "run_times": {"relaxation_and_ground_state": ["The learned potential PET-MAD, first guess at the structure, which DFT may not use (6 atoms): 13 s on 4 vCPUs (AMD EPYC).", "r²SCAN single point, 2 runs (6 atoms): 9 s (144 k-points, spin-polarised) and 10 s (576 k-points) on 4 vCPUs (Intel Xeon).", "r²SCAN relaxation (6 atoms, 243 k-points, 5 steps): 10 s on 4 vCPUs (Intel Xeon).", "r²SCAN single point with band energies, 2 runs (6 atoms, 400 k-points): 11 s (bands at 27 k-points) and 15 s (bands at 235 k-points) on 4 vCPUs (Intel Xeon).", "Together these used 4.5 vCPU-minutes."]}}